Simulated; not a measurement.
{"formula": "RbSrCl3", "space_group": "Pnma", "property": "electronic permittivity and Born charges", "method": {"name": "HSE06 perturbation theory, with the ions held, on the structure from r²SCAN+rVV10", "program": "dft", "known_error": "In our tests of HSE06 on 19 crystals without moments, the electronic permittivity was typically 2% from the measured one, and at worst 35% too low."}, "notes": ["The indices and the reflectance, at normal incidence, hold well below the gap and above the vibrations, and the polarisability is by Clausius and Mossotti's relation. A single permittivity is a mean over directions, and the single index and the reflectance follow from the mean electronic permittivity. The principal indices are listed lowest first, and the birefringence is their spread.", "Tensors have x along a and y in the plane of a and b, and a Born tensor is that of the atom at its site's listed position, with a row for each direction of the field. An element's sites are numbered in the structure's order.", "The structure's stability wasn't tested in HSE06.", "The remaining notes are on the crystal's structure and ground state.", "The gap of a halide in r²SCAN+rVV10 is typically 25 to 35% too narrow, by our tests."], "structure": {"cell": {"a": 7.98, "b": 10.88, "c": 7.514}, "sites": [["Rb", "4c", 0.0733, 0.25, 0.4746], ["Sr", "4a", 0, 0, 0], ["Cl", "4c", 0.4646, 0.25, 0.6088], ["Cl", "8d", 0.1981, 0.5558, 0.6918]], "relaxed_in": "r²SCAN+rVV10", "starting_structure": "a calculated one from the Materials Cloud three-dimensional crystals database, as copied in the data set Massive Atomic Diversity"}, "values": {"electronic_permittivity": 2.43, "refractive_index": 1.56, "principal_refractive_indices": [1.554, 1.557, 1.561], "birefringence": 0.007, "reflectance_below_the_gap": 0.048, "electronic_polarisability_Å3_per_formula_unit": 12.5, "electronic_permittivity_tensor": [[2.44, 0, 0], [0, 2.42, 0], [0, 0, 2.42]], "born_charges_e": [{"site": "Rb", "mean": 1.2, "tensor": [[1.22, 0, 0.04], [0, 1.18, 0], [0.04, 0, 1.2]]}, {"site": "Sr", "mean": 2.36, "tensor": [[2.4, -0.06, -0.04], [-0.06, 2.37, -0.06], [0.08, 0.11, 2.32]]}, {"site": "Cl1", "mean": -1.18, "tensor": [[-0.88, 0, -0.07], [0, -1.69, 0], [-0.05, 0, -0.98]]}, {"site": "Cl2", "mean": -1.19, "tensor": [[-1.37, 0.04, 0.38], [0.04, -0.93, -0.02], [0.37, -0.02, -1.27]]}]}, "ground_state": {"method": "r²SCAN+rVV10", "program": "dft", "energy_above_hull_meV_per_atom": 33, "magnetic_order": "none"}, "run_times": {"this_property": ["HSE06 single point (20 atoms, 4 k-points): 14 s on 16 vCPUs (AMD EPYC).", "HSE06 DFPT permittivity and Born charges with their ground state (20 atoms, 4 k-points, further k-points of its own for the field's response): 47 s on 16 vCPUs (AMD EPYC).", "Together these used 16 vCPU-minutes."]}}